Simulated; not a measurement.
{"formula": "RbNaPdF6", "space_group": "P312", "property": "relaxed structure and formation energy", "method": {"name": "r²SCAN", "program": "dft", "known_error": "On oxides and halides in our tests, it missed measured formation enthalpies by 0.07 eV per atom and volumes by 1% on average. Its competing phases and elements may have used any of our builds. Put on one zero, their energies agreed within 0.13 meV per atom in nine of ten, but about one magnetic run in fifty ended in another state."}, "notes": ["A learned potential took the relaxation's first steps, and DFT finished it. No distortion of lower symmetry was looked for, except any that an order of spins or orbitals brings, so the crystal may be unstable against one.", "The hull is built from a list of measured and predicted phases of these elements, in the same method. Most of those were relaxed by a learned potential and then loosely by DFT, which in a few left the potential's cell as it was.", "In our tests the cohesive energies of 22 transition metals missed by 0.4 eV per atom on average, and a compound carries its elements' errors in proportion.", "The formation energy is relative to bcc Rb, bcc Na, fcc Pd (ferromagnetic in r²SCAN, unlike the real metal; the moments lower that metal by about 10 meV per Pd atom) and F₂ molecules.", "Our list of phases has no other structure of this formula, so none was compared.", "In our tests on compounds of Rh, Ir, Pd, Pt or Au with oxygen or a halogen, the gap in r²SCAN was typically 30 to 50% narrower than HSE06's, which may itself be too wide."], "values": {"formation_energy_eV_per_atom": -2.274, "energy_above_hull_meV_per_atom": 24, "cohesive_energy_eV_per_atom": 3.52, "band_gap_eV": 2.89, "gap_is_direct": false, "least_direct_gap_eV": 2.9, "density_g_per_cm3": 3.35, "volume_Å3_per_atom": 18.12, "magnetic_order": "none", "dimensions_of_bonding": 3, "is_polar": false, "nearest_neighbours_Å": {"Pd–F": 1.92, "Na–F": 2.3, "Rb–F": 2.8}, "neighbours": {"Rb": "6 F at 2.80 Å [RbF₆ octahedron, angles 81 to 106°]", "Na": "6 F at 2.30 Å [NaF₆ octahedron, angles 70 to 99°]", "Pd": "6 F at 1.92 Å [PdF₆ octahedron]", "F": "1 Pd at 1.92 Å, 1 Na at 2.30 Å and 1 Rb at 2.80 Å"}, "shortest_distances_of_other_pairs_Å": {"Na–Pd": 3.26}, "lowest_mixture_of_other_formulas": [{"formula": "Na2PdF6", "space_group": "P321", "share_of_atoms": 0.5, "formation_energy_eV_per_atom": -2.256, "structure_is_from": "the Materials Project"}, {"formula": "Rb2PdF6", "space_group": "Fm-3m", "share_of_atoms": 0.5, "formation_energy_eV_per_atom": -2.34, "structure_is_from": "the Materials Project"}], "energy_above_that_mixture_meV_per_atom": 24}, "structure": {"cell": {"a": 5.654, "c": 5.893}, "sites": [["Rb", "1a", 0, 0, 0], ["Na", "1d", "1/3", "2/3", 0.5], ["Pd", "1f", "2/3", "1/3", 0.5], ["F", "6l", 0.3923, 0.0496, 0.6851]], "relaxed_in": "r²SCAN", "before_relaxation": {"source": "a calculated one from the Alexandria database", "space_group": "P312", "cell": {"a": 5.782, "c": 5.872}, "sites": [["Rb", "1a", 0, 0, 0], ["Na", "1d", "1/3", "2/3", 0.5], ["Pd", "1f", "2/3", "1/3", 0.5], ["F", "6l", 0.3935, 0.0496, 0.6888]]}}, "notes_on_the_results": {"notes": ["Through its 6 F, Na shares edges with 3 Pd. Through its 6 F, Pd shares edges with 3 Na. That count leaves out Rb.", "No moments survive from a start with parallel spins.", "The band gap is indirect, from L to a point near k = (0.66, −0.32, 0.09). The least direct gap lies at L. Here k is in the reciprocal axes of the conventional cell."]}, "run_times": {"relaxation_and_ground_state": ["The learned potential PET-MAD, first guess at the structure, which DFT may not use (9 atoms): 9 s on 4 vCPUs (AMD EPYC).", "r²SCAN single point, 2 runs (9 atoms): 14 s (7×7×7 k-mesh) and 19 s (4×4×4 k-mesh, spin-polarised) on 4 vCPUs (Intel Xeon).", "r²SCAN relaxation (9 atoms, 4×4×4 k-mesh, 5 steps): 10 s on 4 vCPUs (Intel Xeon).", "r²SCAN single point with band energies, 3 runs (9 atoms, 4×4×4 k-mesh): from 13 s (bands at 42 k-points) to 17 s (bands at 37 k-points) on 4 vCPUs (Intel Xeon), summing to 46 s.", "Together these used 6.5 vCPU-minutes."]}}